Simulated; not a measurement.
{"formula": "YAuO3", "space_group": "Pbcm", "property": "electric field gradients and quadrupole couplings", "method": {"name": "r²SCAN", "program": "dft", "known_error": "These runs use's own PAW data, which differ from the ground state's."}, "notes": ["The gradients are for atoms at rest. Vzz is the tensor's principal value of largest size. A coupling is the size of eQVzz/h, for the isotope's tabulated quadrupole moment Q (Stone, IAEA, INDC(NDS)-0833, 2021). A site's number counts its element's sites in the structure's order.", "Spin–orbit coupling is left out, which can move the gradients at and beside Au. In our tests it moved some heavy elements' by next to nothing, and Bi's in Bi₂Se₃ by over half.", "The remaining notes are on the crystal's structure and ground state.", "In our tests on compounds of Rh, Ir, Pd, Pt or Au with oxygen or a halogen, the gap in r²SCAN was typically 30 to 50% narrower than HSE06's, which may itself be too wide."], "caution": "Some of these results are doubtful; see the notes after them.", "values": {"sites": {"Y": {"Vzz_1e21_V_per_m2": 6.49, "asymmetry": 0.69}, "Au": {"Vzz_1e21_V_per_m2": 21.3, "asymmetry": 0.02, "Vzz_axis": "at 87° to its shortest bond (to O)", "isotope": "197Au", "quadrupole_coupling_size_MHz": 282, "highest_NQR_line_MHz": 141}, "O1": {"Vzz_1e21_V_per_m2": -11.3, "asymmetry": 0.97, "isotope": "17O", "quadrupole_coupling_size_MHz": 7.01, "highest_NQR_line_MHz": 1.86}, "O2": {"Vzz_1e21_V_per_m2": 12.6, "asymmetry": 0.03, "isotope": "17O", "quadrupole_coupling_size_MHz": 7.81, "highest_NQR_line_MHz": 2.34}}}, "structure": {"cell": {"a": 3.788, "b": 12.748, "c": 5.537}, "sites": [["Y", "4d", 0.2372, 0.0765, 0.25], ["Au", "4d", 0.4426, 0.8305, 0.25], ["O", "4c", 0.2939, 0.25, 0], ["O", "8e", 0.2443, 0.5758, 0.0003]], "relaxed_in": "r²SCAN", "starting_structure": "a calculated one from the Alexandria database"}, "ground_state": {"method": "r²SCAN", "program": "dft", "energy_above_hull_meV_per_atom": 0, "magnetic_order": "none"}, "notes_on_the_results": {"notes": ["Among the atoms of Au, Vzz lies along 2 different directions.", "By Löwdin's projections in the DFT code, Au's d orbitals hold 9.00 electrons, and dxy + dx²−y² − (dxz + dyz)/2 − dz² is −0.66, with z along the axis of Vzz. These counts move charge from anions to cations, so they compare only between sites with like neighbours, and to about 0.03 electron. A positive imbalance makes Vzz more positive, but uneven p orbitals, which aren't counted, often outweigh it.", "The gradient at Au is less sure than the known error says. Those of linear gold(I) were 11 to 38% too small, and those of square-planar gold(III) up to 1.9 mm/s off, most of all where the measured one is near zero.", "Where the asymmetry is near 1, Vzz's sign and axis say little."]}, "run_times": {"this_property": ["r²SCAN single point with electric field gradients (20 atoms, 140 k-points): 31 s on 4 vCPUs (Intel Xeon).", "r²SCAN single point (20 atoms, 140 k-points): 28 s on 4 vCPUs (AMD EPYC).", "Together these used 3.9 vCPU-minutes."]}}